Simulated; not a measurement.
{"formula": "CuBr", "space_group": "F-43m", "property": "the electronic and static permittivities, Born charges and optical vibrations at Γ", "method": {"name": "the dielectric response, starting from the crystal as relaxed in LDA", "program": "our DFT code", "run_in": "LDA", "as_run": ["Our DFT code calculated the response to a field and the vibrations at Γ by perturbation theory in LDA, for the relaxed crystal. The k-mesh may be coarse for the vibrations. It wasn't refined further, since a small error in their forces would change the static permittivity by under 4%."], "by_quantity": ["birefringence: LDA, of the electrons alone, at long wavelengths; in size", "refractive index: LDA, of the electrons alone, at long wavelengths"], "in_general": "Perturbation theory gives the electronic permittivity and, except in most magnets, the Born charges. Where it can't take the ground state's functional, another stands in. Harmonic vibrations give the ions' part. Against measurements, r²SCAN's electronic permittivity was typically 5% off (HSE06's 2%), at worst 31% high or 66% low, and the top frequency 3%. Across 120 crystals, r²SCAN's static permittivity was typically 4% off below 20, and 21% above. Our DFT code gives the electrons' response and force constants. A repeat uses VASP. Our own scripts take slopes where runs give only forces or Berry phases, impose symmetry and sum rules, find the modes, and apply Gonze and Lee's formulas.", "caveats": ["In our tests r²SCAN's ε∞ was 7% above measurement in GaAs, but 29% in Cu₂O, whose band edge has d states."]}, "notes": ["Our DFT code calculated the response to a field and the vibrations at Γ by perturbation theory in LDA, for the relaxed crystal. The k-mesh may be coarse for the vibrations. It wasn't refined further, since a small error in their forces would change the static permittivity by under 4%."], "caution": "Some of these results are doubtful; see the notes after them.", "values": {"electronic_permittivity": 6.76, "static_permittivity": 8.4, "refractive_index": 2.599, "birefringence": 0, "lowest_optical_vibration_at_Γ_in_cm⁻¹": 159, "highest_vibration_at_Γ_without_the_longitudinal_shift_in_cm⁻¹": 159, "highest_vibration_at_Γ_with_the_longitudinal_shift_in_cm⁻¹": 177}, "structure": {"cell": {"a": 5.503}, "sites": [["Cu", "4a", 0, 0, 0], ["Br", "4c", 0.25, 0.25, 0.25]], "relaxed_in": "LDA", "starting_structure": "a measured one from the Crystallography Open Database"}, "notes_on_the_results": {"notes": ["Electronic permittivity ε∞, with the ions held: 6.76. Well below the gap and above the vibrations, the mean gives a refractive index of 2.599. In LDA, whose gaps are usually too narrow, the least direct gap is only 0.46 eV, so the index and the figures that follow from it may be too large. In our tests r²SCAN's ε∞ was 7% above measurement in GaAs, but 29% in Cu₂O, whose band edge has d states.", "Born charges in e, as means over directions: Cu +1.12, Br −1.12.", "Static permittivity, with the ions free and the cell held: 8.41. The ions' part comes from the vibration at 159 cm⁻¹, whose kinetic energy is 56% Cu and 44% Br.", "Optical vibrations at Γ, without the longitudinal shift, in cm⁻¹: 159* (×3). Those marked * are infrared-active. With the field that a long polar wave brings, the highest frequency in any direction is 177 cm⁻¹."], "on_the_method": {"caveats": ["In LDA, whose gaps are usually too narrow, the least direct gap is only 0.46 eV, so the index and the figures that follow from it may be too large."]}}, "run_times": {"this_calculation": ["Our DFT code, LDA DFPT Γ-point phonons, permittivity and Born charges with their ground state (2 atoms, 1,024 k-points, 4,704-point non-uniform k-mesh for the field's response in a reduced basis): 2.2 min on 4 vCPUs (Intel Xeon)."]}}